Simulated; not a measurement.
{"formula": "LaPd2Zn3", "space_group": "P6/mmm", "property": "orbital make-up of the electronic states", "method": {"name": "r²SCAN, with Löwdin's projections of the states", "program": "our DFT code", "known_error": "In our tests on 61 crystals, our DFT code and VASP agreed within 0.05 eV on a centre and 1 point on a share nine times in ten, but another choice of orbitals often changes a share by 10 to 60% of itself, and typically moves a centre by 0.1 eV, or by 0.3 for an early metal's d and 0.7 for a metal's p."}, "notes": ["Our DFT code projects the states on free atoms' orbitals, made orthogonal by Löwdin's method, and our own script averages over energy, so counts and shares are approximate.", "A shell's centre is the mean energy of the middle 80% of its filled states, over all its element's atoms, and its marks are the means around their 10% and 90% points. Its count includes its share of the bonds, so a formally empty shell has one too.", "In our tests against measurement (in arXiv:1505.05245 and arXiv:2007.11150), r²SCAN put the d states of Zn and Cd 1.6 to 3.2 eV too high.", "Energies are from the Fermi level, and states are counted down to −12 eV, or −17 for La 5d and Zn 3d. A shell may have gaps between its marks, so its centre is a mean and needn't be a level. Weight in a distant band can pull a mark far out, and the centre too.", "Densities of states are of both spins, and are converged to about 5%, except beside narrow peaks and in dips. Those at the Fermi level are averaged over about 0.1 eV, so beside a steep edge they take in its tail.", "The d shell of La is wide enough to take in part of the neighbours' states, so its weight in the filled states and at the Fermi level can be too high.", "The f shell of La is empty in the free atom, so its count is mixed in from other states, and its weight in the filled states and at the Fermi level depends much on the projection."], "caution": "Some of these results are doubtful; see the notes after them.", "structure": {"cell": {"a": 5.412, "c": 4.276}, "sites": [["La", "1a", 0, 0, 0], ["Pd", "2c", "1/3", "2/3", 0], ["Zn", "3g", 0.5, 0, 0.5]], "relaxed_in": "r²SCAN", "starting_structure": "a calculated one from the Open Quantum Materials Database"}, "values": {"filled_shells": {"La 5d": {"electrons_per_atom": 2.5, "centre_eV": -2.3, "lower_mark_eV": -6.0, "upper_mark_eV": -0.2}, "La 4f": {"electrons_per_atom": 0.2, "centre_eV": -2.32, "lower_mark_eV": -4.9, "upper_mark_eV": -0.2}, "Pd 4d": {"electrons_per_atom": 9.4, "centre_eV": -3.23, "lower_mark_eV": -4.7, "upper_mark_eV": -2.1}, "Zn 3d": {"electrons_per_atom": 10.0, "centre_eV": -7.41, "lower_mark_eV": -7.8, "upper_mark_eV": -7.0}}, "states_at_the_fermi_level_per_eV_per_atom": 0.64, "mean_states_per_eV_per_atom_in_ranges_from_the_fermi_level": {"−1.5 to 0 eV": 0.38, "−0.3 to 0 eV": 0.56, "0 to 0.3 eV": 0.62, "0 to 1.5 eV": 0.48}, "shares_at_the_fermi_level_percent": {"La 5d": 40, "Pd 4d": 14, "La 4f": 3, "Zn 3d": 1, "the rest": 42}, "states_at_the_fermi_level_per_eV_per_atom_of_its_element": {"La 5d": 1.53, "La 4f": 0.11, "Pd 4d": 0.28, "Zn 3d": 0.013}}, "ground_state": {"method": "r²SCAN", "program": "our DFT code", "energy_above_hull_meV_per_atom": 0, "magnetic_order": "none"}, "notes_on_the_results": {"notes": ["Within 1.5 eV of the Fermi level the density of states, per eV and atom and averaged over about 0.1 eV, is highest (0.66) at +0.05 eV. Within 1.5 eV of the Fermi level it is lowest (0.18) at −1.20 eV.", "The rest of the states lies in shells that aren't named, such as most elements' outer s, or in no orbital, as between the atoms. At the Fermi level it is so large that the named shells are a poor description. Most metals' empty p shells aren't projected on, so their neighbours' counts and shares take in part of that weight."]}, "run_times": {"this_property": ["Our DFT code, r²SCAN single point with density of states (6 atoms, 8×8×8 k-mesh, 2,940-point k-mesh for the density of states): 31 s on 4 vCPUs (AMD EPYC)."]}}